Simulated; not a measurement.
{"material": "amorphous SiO₂/largely crystalline HfO₂ with an oxide layer of 75% Nb and 25% Zr", "family": "dipole layers between amorphous silica and largely crystalline hafnia", "design": {"dopant": "Nb", "codopant": "Zr", "share": 25}, "added_cations_1e14_per_cm2": {"Nb": 5.44, "Zr": 1.81}, "method": "Learned potentials made this structure. NEP89 quenched the two films, and PET-MAD relaxed them, and then, with every mass set to 25 u, melted the middle of the stack at 5000 K, held it at 3200 K for 4.5 ps, cooled it to 1400 K in 9 ps and then to 100 K, and relaxed it. r²SCAN at 500 eV (PAW, Γ point, dipole correction) then relaxed it for up to 12 steps, towards 0.12 eV/Å. Atoms tagged 0 stayed where the potentials put them, and those tagged 2 moved as one body. The undoped stacks' and crystalline oxides' values were calculated beforehand in the DFT code, with the same PAW files. A threshold shift is the vacuum step of a blank, which is the same stack with a layer of HfO₂, less this stack's.", "check_against_measurements": "This method missed its check: for six elements, differences between mean shifts were 0.32 V off, where 0.25 was allowed and predicting no change gives 0.44. That supports a large change's direction, and not its size. The other quantities are unchecked. No measured shift was compared for Nb. No measured shift was compared for Zr.", "limits": "There is no silicon channel, gate metal or fixed charge, and the layer was put at the interface by hand. The potentials have no explicit long-range electrostatics. PET-MAD's energies favour large dipoles more than r²SCAN's do, so it probably exaggerates differences between layers. The slab's free faces can set its gap. The melt's height is fixed by an assumed volume for each oxide, which the added thickness mostly repeats.", "note": "This is one small glass. Its step scatters from glass to glass by 0.6 to 1.2 V, depending on the layer, so only the mean of many is a prediction. A state's shares are as the DFT code divides it among the atoms, and another division would give other shares.", "zero_of_the_shifts": "The blank only adds HfO₂ to HfO₂, which should shift nothing, yet its vacuum step lies 0.26 ± 0.05 V from that of the stack with no layer, for an unknown cause. So the zero of these shifts is unsure by about that much, and those from the blank were mostly more negative than the measured ones. This layer's mean shift is negative from the blank and positive from the stack with no layer, so the calculation doesn't show which way it moves a threshold.", "threshold_shift_of_all_cells_V": {"mean": -0.156, "standard_error": 0.06, "cells": 126, "mean_from_the_stack_with_no_layer": 0.112}, "r2SCAN": {"vacuum_step_hafnia_less_silica_eV": -1.329, "slab_gap_eV": 3.594, "highest_filled_state_shares": {"O": 0.95, "Si": 0.0, "Hf": 0.05, "Zr": 0.0, "Nb": 0.0}, "lowest_empty_state_shares": {"O": 0.31, "Si": 0.0, "Hf": 0.03, "Zr": 0.03, "Nb": 0.64}, "threshold_shift_V": 0.183, "largest_force_left_eV_per_angstrom": 0.709, "dopants": {"Nb": {"effective_coordination_number": 4.74, "oxygen_bond_angstrom": 1.922, "share_of_its_oxygens_on_Si": 0.17, "share_of_its_oxygens_on_Hf": 0.62}, "Zr": {"effective_coordination_number": 4.56, "oxygen_bond_angstrom": 2.045, "share_of_its_oxygens_on_Si": 0.09, "share_of_its_oxygens_on_Hf": 0.91}}, "Si_O_Si_bridges": 44, "oxygens_on_one_Si": 8, "O_O_bonds": 0}, "structure_from_the_learned_potentials": {"cell_angstrom": [10.5, 10.5, 30.0], "elements": "O O O O O O O O O Si O O Si Si O Si Si Si O O O O O O O Si O O O O O Si O O O O O O O O O O Si Si Si O Si O O O Si O O O Si Si O O Si Si Si O Si O Si Si O O Si O Si Si O Hf O O Hf Hf Hf O O Hf Hf O O O O Hf O O O O Hf Hf Hf Hf Hf O O O O Hf Hf O O O Hf O Hf O O O Hf Hf O O Hf O O Hf O Hf O O O Hf Hf O O O O O O Hf O O O O O O O O O O O Zr O Zr Nb O Nb O O O O O O Nb Nb O O O O O O O O Nb Nb O O", "tags": "011011101101010001010010001001110010000111001101111111010001000001001111211122121221111211221111112221122222122211212222221212211111221222121111111111111111111111111111111", "positions_angstrom": [[2.528, 2.356, 7.962], [2.8, 8.169, 11.218], [9.418, 0.642, 10.622], [9.384, 2.866, 5.689], [2.676, 3.008, 11.937], [0.414, 4.419, 11.749], [4.286, 1.196, 16.08], [5.701, 1.542, 8.347], [4.934, 2.04, 10.943], [1.653, 7.922, 10.114], [9.777, 0.232, 5.958], [0.713, 6.776, 10.726], [1.121, 2.605, 8.736], [7.96, 1.064, 11.154], [4.651, 5.591, 5.419], [5.046, 5.304, 8.573], [5.757, 1.38, 6.734], [9.852, 9.723, 9.977], [10.267, 6.33, 7.774], [7.105, 10.194, 11.388], [6.161, 8.542, 8.076], [0.676, 4.146, 8.579], [2.031, 0.396, 18.936], [8.3, 8.687, 6.407], [2.06, 7.514, 8.56], [2.782, 2.344, 6.343], [3.23, 0.328, 11.764], [6.246, 7.569, 5.634], [6.214, 5.723, 7.542], [9.096, 8.629, 10.944], [0.909, 9.369, 10.055], [10.118, 5.729, 11.252], [2.756, 3.814, 5.655], [6.211, 10.37, 6.26], [7.36, 2.157, 10.145], [10.495, 1.789, 7.894], [9.468, 9.701, 8.413], [2.093, 6.323, 6.25], [4.251, 1.66, 6.121], [4.692, 9.305, 10.044], [0.997, 2.23, 10.295], [6.724, 7.702, 10.555], [6.706, 8.83, 6.58], [8.045, 3.649, 6.275], [3.864, 9.364, 11.45], [4.287, 2.054, 13.563], [3.29, 5.213, 6.238], [7.249, 8.163, 13.112], [9.043, 4.861, 18.988], [4.739, 6.653, 9.414], [3.774, 1.839, 12.041], [5.556, 4.03, 9.418], [4.842, 8.995, 12.669], [9.125, 6.808, 15.204], [1.117, 7.121, 7.288], [4.549, 2.457, 15.091], [1.428, 1.684, 5.694], [7.371, 4.934, 5.447], [9.78, 4.975, 8.541], [1.073, 2.952, 11.765], [6.162, 5.963, 5.936], [6.855, 2.518, 6.299], [9.676, 9.382, 6.842], [8.59, 4.231, 7.715], [10.389, 1.69, 6.262], [5.561, 8.055, 9.483], [3.717, 4.89, 7.768], [0.492, 8.458, 6.597], [7.588, 8.633, 11.524], [9.188, 5.295, 9.994], [5.839, 2.462, 9.674], [5.935, 8.988, 13.845], [3.661, 9.044, 24.581], [7.425, 9.189, 19.105], [7.511, 2.611, 20.516], [6.492, 8.431, 17.417], [1.912, 2.643, 24.151], [1.913, 7.892, 24.148], [2.096, 4.755, 16.588], [7.164, 6.603, 24.517], [3.733, 5.689, 20.855], [3.661, 5.228, 23.05], [5.412, 7.891, 24.149], [3.461, 0.102, 21.019], [0.546, 1.395, 15.947], [2.445, 8.181, 19.638], [6.884, 5.227, 20.886], [0.166, 10.478, 23.05], [8.95, 7.509, 18.277], [7.491, 7.658, 20.407], [0.16, 3.794, 24.574], [5.411, 9.358, 22.761], [2.111, 1.652, 20.531], [3.822, 9.707, 19.289], [5.537, 6.772, 20.404], [9.171, 0.753, 16.86], [4.048, 2.39, 17.926], [0.057, 3.983, 16.75], [0.163, 6.604, 24.517], [3.664, 1.354, 24.523], [1.913, 4.108, 22.759], [5.616, 10.098, 16.47], [0.66, 9.372, 19.4], [8.915, 9.362, 22.757], [1.915, 1.381, 22.569], [8.916, 6.633, 22.563], [8.912, 2.641, 24.144], [0.163, 9.046, 24.575], [8.998, 1.33, 20.308], [7.16, 3.792, 24.57], [5.409, 1.379, 22.563], [7.164, 1.352, 24.514], [9.026, 6.385, 20.311], [1.836, 6.395, 20.382], [5.412, 6.63, 22.565], [6.136, 2.802, 15.143], [5.411, 2.642, 24.144], [8.912, 4.111, 22.756], [8.918, 1.382, 22.561], [0.162, 5.227, 23.049], [1.915, 6.63, 22.565], [7.163, 10.476, 23.048], [6.336, 10.387, 14.539], [3.662, 3.795, 24.576], [0.405, 2.219, 13.065], [7.162, 5.228, 23.048], [3.662, 10.477, 23.054], [0.187, 5.306, 20.995], [7.275, 0.345, 17.34], [9.407, 2.153, 18.35], [9.33, 10.148, 18.804], [6.68, 5.932, 15.297], [1.915, 9.356, 22.757], [8.914, 7.894, 24.145], [0.931, 8.857, 17.395], [3.662, 6.603, 24.52], [0.163, 1.353, 24.52], [5.41, 4.109, 22.754], [1.37, 5.419, 18.661], [7.163, 9.044, 24.574], [0.065, 7.721, 20.364], [0.379, 2.717, 20.258], [5.613, 3.416, 18.457], [3.785, 2.638, 20.104], [3.497, 6.344, 16.356], [5.51, 6.778, 16.68], [4.917, 0.586, 18.386], [5.815, 3.409, 20.389], [2.434, 8.064, 16.285], [7.976, 1.758, 12.609], [0.17, 2.837, 14.918], [6.977, 4.468, 13.088], [3.871, 8.969, 17.25], [5.44, 6.147, 18.553], [9.121, 6.289, 12.388], [9.063, 4.24, 14.351], [5.405, 8.712, 19.87], [0.02, 3.837, 18.667], [7.577, 2.923, 13.989], [8.722, 2.03, 15.319], [9.3, 9.379, 16.028], [0.251, 0.184, 20.93], [2.189, 3.177, 17.96], [7.522, 10.473, 20.68], [2.335, 8.751, 14.722], [3.875, 3.611, 16.034], [5.3, 8.268, 15.148], [9.852, 7.753, 16.664], [8.061, 5.89, 13.965], [1.604, 4.015, 14.788], [0.984, 6.639, 16.278]]}, "structure_after_r2SCAN": {"cell_angstrom": [10.5, 10.5, 30.0], "elements": "O O O O O O O O O Si O O Si Si O Si Si Si O O O O O O O Si O O O O O Si O O O O O O O O O O Si Si Si O Si O O O Si O O O Si Si O O Si Si Si O Si O Si Si O O Si O Si Si O Hf O O Hf Hf Hf O O Hf Hf O O O O Hf O O O O Hf Hf Hf Hf Hf O O O O Hf Hf O O O Hf O Hf O O O Hf Hf O O Hf O O Hf O Hf O O O Hf Hf O O O O O O Hf O O O O O O O O O O O Zr O Zr Nb O Nb O O O O O O Nb Nb O O O O O O O O Nb Nb O O", "tags": "011011101101010001010010001001110010000111001101111111010001000001001111211122121221111211221111112221122222122211212222221212211111221222121111111111111111111111111111111", "positions_angstrom": [[2.528, 2.356, 7.962], [2.897, 8.178, 11.288], [9.618, 0.678, 10.502], [9.384, 2.866, 5.689], [2.893, 2.982, 11.945], [0.626, 4.379, 11.764], [4.774, 0.833, 16.06], [5.701, 1.542, 8.347], [5.129, 1.987, 10.962], [1.769, 7.92, 10.143], [9.777, 0.232, 5.958], [0.843, 6.772, 10.791], [1.121, 2.605, 8.736], [8.098, 1.026, 10.889], [4.651, 5.591, 5.419], [5.046, 5.304, 8.573], [5.757, 1.38, 6.734], [10.018, 9.732, 9.913], [10.267, 6.33, 7.774], [7.234, 10.16, 10.668], [6.161, 8.542, 8.076], [0.676, 4.146, 8.579], [2.73, -0.264, 18.791], [8.3, 8.687, 6.407], [2.06, 7.514, 8.56], [2.782, 2.344, 6.343], [3.331, 0.333, 11.771], [6.246, 7.569, 5.634], [6.214, 5.723, 7.542], [9.273, 8.572, 10.786], [1.071, 9.387, 10.008], [10.283, 5.672, 11.284], [2.756, 3.814, 5.655], [6.211, 10.37, 6.26], [7.506, 2.272, 10.065], [10.495, 1.789, 7.894], [9.468, 9.701, 8.413], [2.093, 6.323, 6.25], [4.251, 1.66, 6.121], [4.739, 9.266, 10.053], [1.154, 2.228, 10.285], [6.813, 7.611, 10.465], [6.706, 8.83, 6.58], [8.045, 3.649, 6.275], [3.982, 9.374, 11.488], [4.556, 1.912, 13.575], [3.29, 5.213, 6.238], [7.579, 8.552, 12.815], [9.793, 4.313, 18.871], [4.73, 6.646, 9.418], [3.971, 1.8, 12.061], [5.568, 4.032, 9.42], [5.07, 9.179, 12.672], [9.41, 5.96, 15.459], [1.117, 7.121, 7.288], [4.943, 2.142, 15.104], [1.428, 1.684, 5.694], [7.371, 4.934, 5.447], [9.78, 4.975, 8.541], [1.288, 2.904, 11.758], [6.162, 5.963, 5.936], [6.855, 2.518, 6.299], [9.676, 9.382, 6.842], [8.59, 4.231, 7.715], [10.389, 1.69, 6.262], [5.594, 8.024, 9.474], [3.717, 4.89, 7.768], [0.492, 8.458, 6.597], [7.73, 8.695, 11.211], [9.304, 5.28, 10.048], [5.938, 2.475, 9.654], [6.336, 9.141, 13.674], [4.453, 8.344, 24.413], [8.136, 8.532, 19.02], [8.229, 1.89, 20.357], [7.177, 8.058, 17.254], [2.704, 1.943, 23.982], [2.705, 7.192, 23.98], [2.606, 4.411, 16.49], [7.956, 5.903, 24.349], [4.506, 5.022, 20.659], [4.453, 4.528, 22.882], [6.204, 7.191, 23.981], [4.195, -0.562, 20.859], [1.126, 0.968, 15.801], [3.179, 7.562, 19.399], [7.571, 4.501, 20.704], [0.958, 9.779, 22.882], [9.738, 7.025, 18.282], [8.201, 6.96, 20.275], [0.952, 3.094, 24.406], [6.203, 8.659, 22.593], [2.765, 0.967, 20.394], [4.559, 9.074, 19.145], [6.293, 6.046, 20.157], [9.91, 0.126, 16.761], [4.595, 1.926, 17.945], [0.698, 3.518, 16.718], [0.955, 5.904, 24.349], [4.456, 0.654, 24.355], [2.705, 3.408, 22.591], [6.294, 9.83, 16.43], [1.352, 8.698, 19.232], [9.706, 8.662, 22.589], [2.706, 0.681, 22.401], [9.708, 5.933, 22.395], [9.704, 1.941, 23.975], [0.955, 8.346, 24.407], [9.742, 0.672, 20.187], [7.951, 3.092, 24.402], [6.201, 0.68, 22.395], [7.955, 0.652, 24.346], [9.829, 5.813, 20.17], [2.629, 5.794, 20.211], [6.204, 5.93, 22.397], [6.516, 2.579, 15.202], [6.202, 1.942, 23.976], [9.704, 3.411, 22.588], [9.71, 0.683, 22.393], [0.954, 4.527, 22.88], [2.707, 5.93, 22.397], [7.954, 9.776, 22.88], [6.79, 10.507, 14.463], [4.454, 3.095, 24.408], [0.638, 2.076, 12.992], [7.953, 4.528, 22.88], [4.454, 9.777, 22.886], [1.024, 4.595, 20.76], [7.988, -0.081, 17.28], [10.211, 1.585, 18.251], [10.024, 9.586, 18.696], [6.891, 5.71, 14.821], [2.707, 8.656, 22.589], [9.706, 7.194, 23.977], [1.499, 8.378, 17.214], [4.454, 5.903, 24.352], [0.955, 0.653, 24.352], [6.202, 3.409, 22.586], [2.066, 5.05, 18.431], [7.955, 8.344, 24.406], [0.887, 7.095, 20.351], [0.997, 2.033, 20.295], [6.173, 2.914, 18.451], [4.448, 1.983, 20.098], [4.02, 5.998, 16.137], [6.003, 6.578, 16.442], [5.55, 0.094, 18.289], [6.509, 2.665, 20.362], [2.981, 7.724, 16.108], [8.077, 1.23, 12.482], [0.642, 2.503, 14.929], [7.631, 3.756, 13.016], [4.581, 8.429, 17.06], [6.141, 5.71, 18.215], [9.311, 6.127, 12.52], [9.355, 3.535, 14.599], [6.123, 8.051, 19.747], [0.767, 3.208, 18.712], [7.966, 2.118, 14.091], [9.212, 1.263, 15.221], [9.856, 8.758, 15.86], [1.025, -0.511, 20.78], [2.687, 2.662, 18.167], [8.269, 9.768, 20.607], [2.923, 8.438, 14.562], [4.283, 3.223, 16.141], [5.989, 8.256, 14.975], [10.371, 7.114, 16.489], [8.419, 5.169, 13.928], [2.114, 3.597, 14.683], [1.532, 6.229, 15.939]]}, "run_times": ["melt and quench of 2 cells with the learned potential PET-MAD, 64 runs (171 atoms): 4,089 to 6,558 s each on 4 vCPUs (AMD EPYC).", "r²SCAN relaxation, 128 runs (171 atoms): 105 to 1,025 s each on 16 vCPUs (AMD EPYC, Intel Xeon).", "HSE06 single point, 4 runs (171 atoms): 503 to 756 s each on 16 vCPUs (AMD EPYC)."]}